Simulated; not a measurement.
{"formula": "MgIrZnSi", "space_group": "P-6m2", "property": "relaxed structure and formation energy", "method": {"name": "r²SCAN", "program": "our DFT code", "known_error": "On alloys and other crystals with few anions or none in our tests, it missed measured formation enthalpies by 0.05 eV per atom and volumes by 1.5% on average. Its competing phases and elements may have used any of our builds. Put on one zero, their energies agreed within 0.13 meV per atom in nine of ten, but about one magnetic run in fifty ended in another state."}, "notes": ["A learned potential took the relaxation's first steps, and DFT finished it. No distortion of lower symmetry was looked for, except any that an order of spins or orbitals brings, so the crystal may be unstable against one.", "The values with spin–orbit coupling rest on a further run, with no atom moved. All the others leave it out. In our tests on six compounds, our DFT code and VASP differed by 0.01 eV per atom on average in the coupling's effect on the formation energy.", "The hull is built from a list of measured and predicted phases of these elements, in the same method. Most of those were relaxed by a learned potential and then loosely by DFT, which in a few left the potential's cell as it was.", "In our tests the cohesive energies of 22 transition metals missed by 0.4 eV per atom on average, and a compound carries its elements' errors in proportion.", "The states at the Fermi level are averaged over about 0.1 eV.", "A label such as Ir1 counts that element's sites, in the structure's order.", "The formation energy is relative to hcp Mg, fcc Ir, hcp Zn and diamond Si.", "Our list of phases has no other structure of this formula, so none was compared."], "structure": {"cell": {"a": 4.102, "c": 8.519}, "sites": [["Mg", "2g", 0, 0, 0.3207], ["Ir", "1a", 0, 0, 0], ["Ir", "1d", "1/3", "2/3", 0.5], ["Zn", "2h", "1/3", "2/3", 0.1656], ["Si", "1e", "2/3", "1/3", 0], ["Si", "1f", "2/3", "1/3", 0.5]], "relaxed_in": "r²SCAN", "before_relaxation": {"source": "a calculated one from the Open Quantum Materials Database", "space_group": "P-6m2", "cell": {"a": 4.129, "c": 8.57}, "sites": [["Mg", "2g", 0, 0, 0.3222], ["Ir", "1a", 0, 0, 0], ["Ir", "1d", "1/3", "2/3", 0.5], ["Zn", "2h", "1/3", "2/3", 0.1682], ["Si", "1e", "2/3", "1/3", 0], ["Si", "1f", "2/3", "1/3", 0.5]]}}, "values": {"formation_energy_eV_per_atom": -0.572, "energy_above_hull_meV_per_atom": 0, "cohesive_energy_eV_per_atom": 4.32, "band_gap_eV": 0.0, "states_at_fermi_level_per_eV_per_atom": 0.16, "unenhanced_sommerfeld_coefficient_mJ_per_K2_per_mol_of_atoms": 0.38, "density_g_per_cm3": 8.29, "volume_Å3_per_atom": 15.52, "magnetic_order": "none", "formation_energy_with_spin_orbit_eV_per_atom": -0.561, "band_gap_with_spin_orbit_eV": 0.0, "states_at_fermi_level_with_spin_orbit_per_eV_per_atom": 0.17, "dimensions_of_bonding": 3, "is_polar": false, "nearest_neighbours_Å": {"Ir–Si": 2.37, "Mg–Zn": 2.71}, "neighbours": {"Mg": "3 Zn at 2.71 Å, 4 Ir (1 at 2.73 and 3 at 2.82 Å), 3 Si at 2.82 Å and 1 Mg at 3.05 Å", "Ir1": "3 Si at 2.37 Å, 2 Mg at 2.73 Å and 6 Zn at 2.76 Å", "Ir2": "3 Si at 2.37 Å, 6 Mg at 2.82 Å and 2 Zn at 2.85 Å", "Zn": "3 Mg at 2.71 Å, 4 Ir (3 at 2.76 and 1 at 2.85 Å), 3 Si at 2.76 Å and 1 Zn at 2.82 Å", "Si1": "3 Ir at 2.37 Å and 6 Zn at 2.76 Å", "Si2": "3 Ir at 2.37 Å and 6 Mg at 2.82 Å"}, "lowest_mixture_of_other_formulas": [{"formula": "MgIrSi", "space_group": "Pnma", "share_of_atoms": 0.68, "formation_energy_eV_per_atom": -0.757, "structure_is_from": "OQMD"}, {"formula": "Mg2Zn11", "space_group": "Pm-3", "share_of_atoms": 0.152, "formation_energy_eV_per_atom": -0.084, "structure_is_from": "the Materials Project"}, {"formula": "IrZn13", "space_group": "C2/m", "share_of_atoms": 0.131, "formation_energy_eV_per_atom": -0.122, "structure_is_by_analogy": true}, {"formula": "Ir3Si5", "space_group": "P2_1/c", "share_of_atoms": 0.037, "formation_energy_eV_per_atom": -0.666, "structure_is_from": "the Materials Project"}], "energy_above_that_mixture_meV_per_atom": -4}, "notes_on_the_results": {"notes": ["No lower state came from starting with parallel spins."]}, "run_times": {"relaxation_and_ground_state": ["The learned potential PET-MAD, first guess at the structure, which DFT may not use (8 atoms): 11 s on 4 vCPUs (AMD EPYC).", "Our DFT code, r²SCAN single point, 5 runs (8 atoms): from 6 s (324 k-points, light settings) to 13 s (324 k-points, spin-polarised, light settings) on 4 vCPUs (AMD EPYC), summing to 51 s.", "Our DFT code, r²SCAN relaxation (8 atoms, 405 k-points, 6 steps): 17 s on 4 vCPUs (AMD EPYC).", "Our DFT code, r²SCAN single point with band energies (8 atoms, 500 k-points, bands at 158 k-points): 22 s on 4 vCPUs (AMD EPYC).", "Our DFT code, r²SCAN single point with density of states (8 atoms, 196 k-points, 1,568-point k-mesh for the density of states): 14 s on 4 vCPUs (AMD EPYC).", "Our DFT code, r²SCAN+SOC single point with density of states (8 atoms, 196 k-points, 1,568-point k-mesh for the density of states): 16 s on 16 vCPUs (AMD EPYC).", "Together these used 12 vCPU-minutes."]}}